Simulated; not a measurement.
{"formula": "BaSrCuSi", "space_group": "R3m", "property": "Bader charges", "method": {"name": "r²SCAN+rVV10, with Bader's analysis of the density", "program": "our DFT code", "known_error": "In our tests on over 100 crystals, our DFT code's and VASP's mean charges of an element differed by 0.01 e in the median, and by about 0.3 e at most, in perchlorates, where our DFT code's match a calculation with all the electrons."}, "notes": ["A Bader charge is not an oxidation state: in a salt it's usually smaller, and in an alloy it also counts how the atoms share the space.", "Our own script averages the atoms' charges, and gives any maximum of the density on a bond between two like atoms of a non-metal or metalloid to those atoms.", "Electrons between the atoms, as in an electride, count as an atom's unless the density has a maximum there."], "structure": {"cell": {"a": 4.263, "c": 25.397}, "sites": [["Ba", "3a", 0, 0, 0], ["Sr", "3a", 0, 0, 0.1684], ["Cu", "3a", 0, 0, 0.422], ["Si", "3a", 0, 0, 0.7543]], "relaxed_in": "r²SCAN+rVV10", "starting_structure": "a calculated one from the Alexandria database"}, "values": {"mean_charges_e": {"Ba": 0.96, "Sr": 0.75, "Cu": -0.57, "Si": -1.13}, "mean_basin_volumes_Å3": {"Ba": 39.0, "Sr": 43.4, "Cu": 21.2, "Si": 29.7}}, "ground_state": {"method": "r²SCAN+rVV10", "program": "our DFT code", "energy_above_hull_meV_per_atom": 45, "magnetic_order": "none"}, "run_times": {"this_property": ["Our DFT code, r²SCAN+rVV10 single point with Bader charges (4 atoms, 2,000 k-points): 37 s on 4 vCPUs (AMD EPYC)."]}}